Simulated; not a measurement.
{"formula": "KAuSe2", "space_group": "P4/mbm", "property": "spin–orbit splittings at the band edges", "method": {"name": "r²SCAN with spin–orbit coupling", "program": "dft", "known_error": "In our tests on 11 semiconductors with no atom heavier than tellurium, r²SCAN's split-off energies were typically 5% under the measured ones (in Carrier and Wei, arXiv:cond-mat/0403409), while its gaps are usually too narrow, and its spin splittings have had only one test against measurement (Sakano et al., arXiv:1205.3005)."}, "notes": ["The bands, and so the gap, were made self-consistent with spin–orbit coupling, with no atom moved.", "The crystal has an inversion, which with time reversal keeps every level twofold, so no band's spins are split.", "Coordinates of k are in the reciprocal axes of the conventional cell."], "caution": "The crystal's structure or ground state is in some doubt; see the notes after the results.", "structure": {"cell": {"a": 7.643, "c": 3.679}, "sites": [["K", "2a", 0, 0, 0], ["Au", "2d", 0, 0.5, 0], ["Se", "4h", 0.155, 0.655, 0.5]], "relaxed_in": "r²SCAN+rVV10", "starting_structure": "a measured one from the Crystallography Open Database"}, "values": {"r²SCAN_gap_without_the_coupling_eV": 0.98, "r²SCAN_gap_with_the_coupling_eV": 0.97, "valence_top_at": "Γ", "conduction_bottom_at": "near k = (0.5, 0.5, 0.22)", "valence_spin_splitting_meV": 0, "valence_spin_splitting_coefficient_α_eV_Å": 0, "conduction_spin_splitting_meV": 0, "conduction_spin_splitting_coefficient_α_eV_Å": 0}, "ground_state": {"method": "r²SCAN+rVV10", "program": "dft", "energy_above_hull_meV_per_atom": 0, "magnetic_order": "none"}, "notes_on_the_results": {"notes": ["Without the coupling, neither edge is a threefold level that lies clear of the other bands, so no split-off energy is given.", "The remaining notes are on the crystal's structure and ground state.", "Learned potentials relaxed some other structures of this formula and put them higher, and DFT didn't calculate them, so one may still be lower.", "At its size, the gap in r²SCAN+rVV10 is typically 20 to 40% too narrow, by our tests, and can be under half the real one."]}, "run_times": {"this_property": ["r²SCAN single point, 2 runs (8 atoms): 6 s (54 k-points) and 15 s (180 k-points) on 4 vCPUs (AMD EPYC).", "r²SCAN single point with band energies, 4 runs (8 atoms, 54 k-points): from 8 s (bands at 11 k-points) to 12 s (bands at 54 k-points) on 4 vCPUs (AMD EPYC), summing to 39 s.", "r²SCAN+SOC single point with band energies (8 atoms, 54 k-points, with a search for the band edges over many further k-points): 9 s on 16 vCPUs (AMD EPYC).", "Together these used 6.4 vCPU-minutes."]}}